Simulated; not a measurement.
{"film": "IrSi", "face": "IrSi(011)", "precursor": "IrF6", "co_reactants": ["SiH3CH3"], "about": "A calculated cycle of thermal atomic layer deposition (ALD), in growth on one face of the film itself, so it says nothing of nucleation on another material. Its values are calculated, and use a measurement only where they say so. The precursor and the process may never have been tried, and volatility wasn't calculated. * marks an adsorbed species, (g) a gas and (s) a solid. Formulas show which atoms are joined, and no multiple bonds.", "caveat": "In rev-vdW-DF2's tests of this slab with Cl, CO and an adatom, a finer k-mesh than the energies' moved an energy of adsorption by up to 0.03 eV (1.6%), and more held layers by 0.07 eV (4.1%), where the percentages are of those energies' mean size.", "series": ["Thermal ALD on IrSi(011) with SiH3CH3, in which the metal's precursor changes", "Thermal ALD on IrSi(011) from IrF6, in which the co-reactant changes", "Thermal ALD from IrF6 and SiH3CH3, in which the film or its face changes"], "conditions": "IrF6 at 10 Pa for 2 s, then SiH3CH3 at 100 Pa for 10 s, each followed by 5 s in vacuum.", "method": {"slab": "The slab was cut from the crystal at rev-vdW-DF2's lattice (a = 5.556, b = 3.295, c = 6.265 Å), and is 7.4 Å thick, with its lowest 50% of atoms held and Si outermost. In rev-vdW-DF2 it had the lowest surface energy, by only 1 to 3%, of 38 endings of 9 low-index faces that aren't polar, each in its smallest cell, at chemical potentials midway between those of the film's equilibria with its two neighbouring solids.", "dft": "Plane-wave PAW DFT in our DFT code. Each adsorbed fragment and each step was calculated alone on a slab about 11 to 14 Å wide. Learned potentials proposed poses and paths, and rev-vdW-DF2 gave the structures and the adsorbates' harmonic vibrations. r²SCAN+rVV10, optB88-vdW and RPBE are single points on those. optB88-vdW is close kin to rev-vdW-DF2, so their agreement shows little. RPBE has no dispersion, and can leave a molecule unbound on those structures, which acts as a false barrier to its landing, so its kinetics means little for bulky precursors.", "network": "The steps were listed by rule: the loss of each ligand, the scissions of small fragments, chosen transfers of H and of ligands, and the ways to volatile products. A step outside that list may be faster. A metal complex or silane that any of our cycles doses is taken only in the pose in which it lands, even where a step makes it on the face. Some have a form that is lower by 0.2 to about 2 eV, so such a step can be far too slow. No step here joins C* to C2*, which can matter. ", "rates": "Harmonic transition-state theory, on the adsorbates' own modes less a saddle's lowest, with those under 50 cm⁻¹ raised to that, and ideal gases with their full entropy. There's no tunnelling, and equivalent paths count once. Diffusion and a molecule's landing in its adsorbed state are assumed to have no barrier. An atom joins or leaves a solid, with no barrier, as a bare adatom. On a flat face a lone one usually lies well above the solid, so the last ligand may leave more easily at a real step or island. A metal atom can also do so with one of the face's O, as at a kink, and in a further run with one halogen. Either can give etching, which may or may not be real. Where DFT's layers of a compound film's own elements, or of Al or Zn, gather into islands, atoms also pass straight between those and the solids, which can speed etching as well as growth, though a step's values are a lone adatom's. Other atoms first have to leave theirs.", "simulation": "Our own mean-field rate equations, with 15 sites a nm² and nothing fitted to measurements, ran from the clean face for up to 100 cycles. Residues can go on building up for thousands, so even a growth that isn't marked as still changing may later fall, or stop. By-products never return, one with a metal, Si or B but no C or H leaves no faster than its vapour pressure in that functional allows (where it isn't also a reactant, and the calculated solids and 100 Pa of O2 can make it up; RPBE's is often many powers of ten above the others', and can give false etching), and the face keeps its structure. In a cycle, residues stay on top and block the face, and a solid that their chemical potentials favour is only noted. The precursor was also run by itself, on the steps that all its cycles on this face share, and once more with its metal's carbides, nitrides, oxides and phosphides free to grow and one atomic layer of the film within reach. Any carbon of its own can also become graphite, with no barrier, in a third such run, and in no other. In those three its own O, and its N except on a nitride, are crowded as its other fragments are. No other solid has a surface of its own, so the model can miss the growth of an oxide that ends a real window. The cycles ended sooner only where they repeated exactly, or were very slow to integrate. Any others are marked as still changing if their deposit varied by over 5% plus 0.005 atoms a nm² in the last 30, unless they swing. A swing's mean can depend on the time steps. The metal and each calculated compound of the film's two elements can grow, with no barrier to nucleation or to mixing, though a bare metal atom reaches a compound only through its pure solid, and one atomic layer of the earlier film can react in each cycle, or in the whole of a reactant's run by itself. Many windows rest on that depth. Si or B that nothing takes up stays adsorbed, so its dose limits itself by assumption. Bare foreign adatoms that are under 1e-20 a site name no solid, unless the face also holds islands of them, or bare carbon chains.", "crowding": "A fragment's binding weakens as in DFT's layers of it, or of one with the same two or more atoms other than H, and steeply beyond the densest, which a small cell can make too sharp for a large ligand. Any other, and NH3, is raised by the layer's spreading pressure times its van der Waals footprint, and if it's volatile by at most its binding. Any attraction in DFT's layers is left out, unless single atoms gather into islands. A gas with a calculated vapour pressure counts as volatile above 1e-4 Pa, a sharp switch that can itself start or stop the growth. Only this cycle's own layers lend their curves, so another cycle on this face may crowd the same fragment differently. A molecule that may lie on top of the layer takes almost no room, so one that evaporates slowly can pile up past a layer. A metal complex's saddle is raised as its reactants are, and any other by the mean of its two sides. There are no hydrogen bonds between unlike species, so NH3 and H2O are hindered too much. In 5678 of our rev-vdW-DF2 calculations of a fragment or a saddle in a layer of another, made after this rule was chosen, the mean rise was 0.52 eV, and 0.80 eV by this rule, whose mean error was 0.50 eV (77% of the rises' mean size). 40% of those layers were of O, CO, Cl or F, and 75% on pure metals. A full layer can jam, since a step's products need their whole size in it, which can give a false lack of growth. Growth can be very sensitive to those sizes: making one residue 7% smaller cut one cycle's a hundredfold, and giving fragments that differ only in H their own sizes, in place of one, moved some onsets by over 200 K, in several functionals alike. The model also assumes that H crowds only H, that bare metal atoms crowd only each other, that a co-reactant's own O, N, halogen, Si, B, Al or Zn species crowd only each other (but for O beside a halide or oxide precursor), and that all the rest crowd each other. In DFT's layers those groups do crowd each other. The assumption stands in for a real layer's defects and for reactions on top of it, so the groups' amounts can add up to more than a real face holds. One further run has a single group."}, "checks_against_measurements": ["This model missed our pass mark against published processes (70% of each outcome right, and temperatures within 50 K, better than guessing their median and 75% in order). So did an earlier version, whose cases guided its changes. It ran at its own doses, on flat faces, and is fitted to no case, but wasn't built blind to any. Growth counted, self-limited or not, at any temperature that the paper tried, unless one foreign solid stayed favoured. The figures are rev-vdW-DF2's. Its new cases are too few for a pass. Of 6 processes that grew the metal, it grew it in 3, but all of those are just old cases with one more dose. In 6 that grew an oxide or a nitride, it grew no metal, but nothing else either. For 7 precursors, its temperatures of decomposition were a mean 219 K from the published ones (42% of the absolute temperature; +162 K with its sign), or 120 K (23%; +40 K) if their carbon can become graphite, against 85 K for guessing their median. Many of the published ones are only upper bounds, and one is disputed. On the old cases, which are no test of the changes, it grew the metal in 19 of the 24 that did (RPBE in 4, and rev-vdW-DF2 in 2 if every adsorbate crowds every other), and wrongly in 3 of the 11 that didn't. It was off by 78 K (16%; +58 K) in 18 lowest reported temperatures of growth, against 47 K for guessing, and by 267 K (50%; +255 K) in 8 of decomposition, or 126 K (24%; +37 K) with graphite, against 86 K. Temperatures outside 50 to 650 °C count as those ends, and without graphite 9 of the 15 precursors didn't decompose below 650 °C. Most of the processes that grew the metal burn the ligands of Ru, Rh or Ir, and none confirms the model's growth from a chloride, or of a silicide or an aluminide.", "Against the tabulated enthalpies of 26 whole reactions of 12 precursors (halides, carbonyls and RuO₄), for each molecule of precursor, the mean absolute error was 1.57 eV (47% of the mean size) in rev-vdW-DF2, 1.59 (47%) in r²SCAN+rVV10, 1.94 (57%) in optB88-vdW and 1.76 (52%) in RPBE. Every one was too far uphill in every method, so the methods' spread doesn't show this error. VASP repeated three of them in all but RPBE, and was a further 0.05 to 0.36 eV uphill (2% to 13% of the error). In rev-vdW-DF2, 93 differences between them of over 0.3 eV (5.1 on average) were 15% off, and 95% had the right sign. So rev-vdW-DF2 missed our pass mark (0.5 eV and 15%). For 3 that burn two precursors' ligands, the mean absolute error was 5.53 eV (8.9% of the mean size) in rev-vdW-DF2, 4.46 (7.1%) in r²SCAN+rVV10, 5.67 (9.1%) in optB88-vdW and 4.88 (7.8%) in RPBE. So rev-vdW-DF2 missed our pass mark (the same).", "Against 15 barriers of small molecules on Ru, Rh, Ir and NiAl, derived from measurements (three are those of functionals that match molecular beams, one of them RPBE), the mean absolute error was 0.41 eV (46% of the mean size) in rev-vdW-DF2, 0.50 (55%) in r²SCAN+rVV10, 0.35 (39%) in optB88-vdW and 0.16 (18%) in RPBE. On average rev-vdW-DF2 put the 7 from the gas 0.56 eV (77%) too low, the 5 splittings on the surface 0.29 eV (31%) too low and the 3 recombinations 0.28 eV (22%) too high. In rev-vdW-DF2, 29 differences between them of over 0.2 eV (0.87 on average) were 58% off, and 86% had the right sign. So rev-vdW-DF2 missed our pass mark (0.2 eV and 25%, with differences under 50% off and 85% right in sign). RPBE met it. Trends between faces are barely tested. No measured case had a halogen, a precursor or a large ligand, or was on Mo or a silicide.", "Against 9 binding energies of H, O and small molecules on Ru, Rh and Ir, derived from measurements, the mean absolute error was 0.33 eV (29% of the mean size) in rev-vdW-DF2, 0.49 (43%) in r²SCAN+rVV10, 0.33 (29%) in optB88-vdW and 0.29 (25%) in RPBE. In rev-vdW-DF2, all of them were too strong. RPBE's error is mostly that of NH₃ and two alkanes, which it binds too weakly or not at all. In rev-vdW-DF2, 7 differences between them of over 0.2 eV (0.61 on average) were 25% off, and 100% had the right sign. So rev-vdW-DF2 missed our pass mark (0.2 eV and 25%, with differences under 50% off and 85% right in sign). Trends between faces are barely tested. No measured case had a halogen, a precursor or a large ligand, or was on Mo or a compound."], "this_network": {"fragments": 50, "steps": {"with a saddle": 62, "with no saddle on their lowest proposed path": 7, "with an estimated top": 4, "dropped, since a fragment of theirs falls apart by itself": 1, "left out for want of a value": 2}, "layers": 12, "left_out": ["IrF6* + H* → IrF5* + HF*", "IrF6* + SiH3* → IrF5* + SiH3F*"]}, "how_steps_are_given": "Each functional's list is the reaction energy and the barrier (electronic, in eV), and log10 of the rate constant per second at 200, 300 and 400 °C. All are for the bare face, and count from reactants that lie apart, so crowding changes them. A rate is the constant times each reactant's coverage, and a landing's is for one site at its dose's pressure. The bonds and the prefactor are rev-vdW-DF2's, and the prefactor goes with the electronic barrier at 300 °C. The lists of fastest steps rank only scissions, chosen transfers and desorption, and not additions or most other reverse steps, which may be faster.", "cycle": {"simulation": "rev-vdW-DF2's at 250 °C", "outcome": "self-limited growth; a dose converts or removes nearly all of the main solid within reach, so the amounts may depend on that assumed depth", "its last cycle's balance for each Ir atom, to two figures, without traces but with side reactions, which an endless supply of gas can make huge": "4 IrF6(g) + 3.9 SiH3CH3(g) → 0.038 Ir3Si(s) + 0.86 IrSi(s) + 3 IrF4(g) + 0.34 SiF3CH3(g) + 2.2 SiF4(g) + 0.4 SiHF3(g) + 1.3 C2H4(g) + 0.069 SiF2(g) + 6.4 H2(g) + 0.41 CH3(g) + 0.53 CH4(g) + 0.72 HF(g)", "doubt": "For its gases to leave at 250 °C, the model's crowding has to weaken their binding: IrF4's by at least 2.5 eV. On a real face they may stay, or react in another way.", "route": "One closed route along that cycle's net flows, for one unit of IrSi. Others run beside it, so its net reaction needn't be the balance.", "net": {"reaction": "IrF6(g) + 5/2 SiH3CH3(g) → IrSi(s) + 3/2 SiF4(g) + 5/4 C2H4(g) + 5 H2(g)", "electronic energy, and free energy at 200, 300 and 400 °C with each gas at 1 bar, in eV": {"rev-vdW-DF2": [-12.91, -15.45, -15.9, -16.36], "r²SCAN+rVV10": [-13.2, -15.74, -16.2, -16.66], "optB88-vdW": [-12.74, -15.28, -15.73, -16.19], "RPBE": [-12.02, -14.56, -15.01, -15.47]}, "agreement": "The functionals agree on the sign at 300 °C, where they differ by up to 1.19 eV, or 8% of its mean size.", "by_other_methods": {"about": "Enthalpy at 298 K, partly from measurement. The gases and the solid's free atoms are in each method, in Gaussians, with rev-vdW-DF2's vibrations. The atoms condense by their elements' measured enthalpies of sublimation (CRC Handbook, 2000), and a compound forms from its elements in rev-vdW-DF2. It has no spin–orbit coupling, whose lowering of a heavy atom would put deposition further downhill. No rate or simulation uses it. Against the tabulated enthalpies of 12 reductions of gaseous halides and oxides by H₂, the mean absolute error was 0.46 eV (20% of the mean size) in ωB97M-V, 0.55 (23%) in ωB97M(2) and 0.35 (15%) in CCSD(T). So ωB97M-V missed our pass mark (0.5 eV and 15%). On the 26 reactions by which the slabs' methods were checked, the mean absolute error was 0.72 eV (21% of the mean size) in ωB97M-V, 0.85 (25%) in ωB97M(2) and 0.32 (9.4%) in CCSD(T). On the 3 that burn ligands, the mean absolute error was 1.68 eV (2.7% of the mean size) in ωB97M-V, 1.68 (2.7%) in ωB97M(2) and 0.32 (2.1%) in CCSD(T) (on the 1 that gave a value). No scored case had Rh or Ir.", "enthalpy_at_25_°C_eV": {"CCSD(T)": -15.59, "ωB97M-V": -14.75, "ωB97M(2)": -14.31}}}, "doses": [{"dose": "IrF6", "sum": "IrF6(g) + 3/2 SiF2* → Ir(s) + 3/2 SiF4(g) + 3 F*", "steps": [{"step": "IrF6(g) → IrF6*", "rev-vdW-DF2": [-4.36, 0.0, 3.7, 3.6, 3.6], "r²SCAN+rVV10": [-4.87, 0.0, 3.7, 3.6, 3.6], "optB88-vdW": [-4.59, 0.0, 3.7, 3.6, 3.6], "RPBE": [-3.42, 0.0, 3.7, 3.6, 3.6]}, {"step": "IrF6* → IrF5* + F*", "rev-vdW-DF2": [-2.66, 0.15, 11.0, 11.2, 11.4], "r²SCAN+rVV10": [-2.9, 0.21, 10.3, 10.7, 10.9], "optB88-vdW": [-2.6, 0.15, 10.9, 11.2, 11.4], "RPBE": [-2.27, 0.3, 9.3, 9.8, 10.2], "bonds_at_the_saddle": "Ir–F 2.05 Å", "log10_prefactor": 12.5}, {"step": "IrF5* → IrF4* + F*", "rev-vdW-DF2": [-1.96, 0.19, 11.0, 11.4, 11.6], "r²SCAN+rVV10": [-2.11, 0.17, 11.2, 11.6, 11.8], "optB88-vdW": [-1.98, 0.17, 11.3, 11.6, 11.8], "RPBE": [-1.95, 0.13, 11.7, 12.0, 12.1], "bonds_at_the_saddle": "Ir–F 2.60 Å", "log10_prefactor": 13.1}, {"step": "IrF4* → IrF3* + F*", "note": "Its lowest proposed path had no saddle. Any further barrier is the height of a pose on that path over the lowest one.", "rev-vdW-DF2": [-1.47, 0.0, 13.0, 13.1, 13.1], "r²SCAN+rVV10": [-1.49, 0.0, 13.0, 13.1, 13.1], "optB88-vdW": [-1.32, 0.0, 13.0, 13.1, 13.1], "RPBE": [-1.79, 0.0, 13.0, 13.1, 13.1], "log10_prefactor": 13.1}, {"step": "IrF3* → IrF2* + F*", "note": "In DFT further bonds parted beyond its top.", "rev-vdW-DF2": [-0.98, 0.13, 12.0, 12.2, 12.3], "r²SCAN+rVV10": [-0.96, 0.2, 11.1, 11.5, 11.8], "optB88-vdW": [-0.93, 0.12, 12.0, 12.2, 12.4], "RPBE": [-1.18, 0.1, 12.2, 12.4, 12.5], "bonds_at_the_saddle": "Ir–F 2.24 Å", "log10_prefactor": 13.3}, {"step": "IrF2* → IrF* + F*", "note": "Its lowest proposed path had no saddle. Any further barrier is the height of a pose on that path over the lowest one.", "rev-vdW-DF2": [-2.05, 0.0, 13.0, 13.1, 13.1], "r²SCAN+rVV10": [-1.99, 0.0, 13.0, 13.1, 13.1], "optB88-vdW": [-2.15, 0.0, 13.0, 13.1, 13.1], "RPBE": [-1.81, 0.0, 13.0, 13.1, 13.1], "log10_prefactor": 13.1}, {"step": "IrF* → Ir* + F*", "rev-vdW-DF2": [-1.06, 6.4, 7.3, 8.0], "r²SCAN+rVV10": [-1.17, 0.41, 7.6, 8.4, 8.9], "optB88-vdW": [-1.05, 0.51, 6.5, 7.5, 8.1], "RPBE": [-0.99, 0.46, 7.0, 7.9, 8.5], "bonds_at_the_saddle": "Ir–F 2.67 Å", "log10_prefactor": 12.0}, {"step": "SiF2* + F* → SiF3*", "times": "3/2", "rev-vdW-DF2": [0.47, 0.65, 5.5, 6.7, 7.5], "r²SCAN+rVV10": [0.55, 0.71, 4.9, 6.2, 7.1], "optB88-vdW": [0.4, 0.65, 5.5, 6.7, 7.5], "RPBE": [0.51, 0.77, 4.2, 5.6, 6.6], "bonds_at_the_saddle": "Si–F 1.93 Å", "log10_prefactor": 12.4}, {"step": "SiF3* + F* → SiF4*", "times": "3/2", "rev-vdW-DF2": [1.31, 1.9, -7.5, -3.9, -1.5], "r²SCAN+rVV10": [1.52, 2.03, -8.9, -5.1, -2.5], "optB88-vdW": [1.25, 1.89, -7.4, -3.9, -1.4], "RPBE": [0.99, 1.91, -7.6, -4.0, -1.5], "bonds_at_the_saddle": "Si–F 1.70 Å", "log10_prefactor": 12.7}, {"step": "SiF4* → SiF4(g)", "times": "3/2", "rev-vdW-DF2": [0.24, 0.24, 12.8, 13.0, 13.1], "r²SCAN+rVV10": [0.33, 0.33, 11.8, 12.2, 12.5], "optB88-vdW": [0.31, 0.31, 12.0, 12.4, 12.6], "RPBE": [-0.1, 0.0, 13.0, 13.1, 13.1], "log10_prefactor": 15.1}, {"step": "Ir* → Ir(s)", "reaction_energy_eV": {"rev-vdW-DF2": -1.2, "r²SCAN+rVV10": -1.33, "optB88-vdW": -1.1, "RPBE": -1.08}}]}, {"dose": "SiH3CH3", "sum": "Ir(s) + 5/2 SiH3CH3(g) + 3 F* → IrSi(s) + 5/4 C2H4(g) + 3/2 SiF2* + 5 H2(g)", "steps": [{"step": "SiH3CH3(g) → SiH3CH3*", "times": "5/2", "rev-vdW-DF2": [-0.39, 0.0, 5.1, 5.0, 5.0], "r²SCAN+rVV10": [-0.49, 0.0, 5.1, 5.0, 5.0], "optB88-vdW": [-0.41, 0.0, 5.1, 5.0, 5.0], "RPBE": [0.14, 0.14, 0.9, 1.4, 1.8]}, {"step": "SiH3CH3* → SiH2CH3* + H*", "times": "5/2", "rev-vdW-DF2": [-1.56, 0.04, 12.0, 12.0, 12.1], "r²SCAN+rVV10": [-1.88, 0.07, 11.7, 11.8, 11.9], "optB88-vdW": [-1.32, 0.04, 12.0, 12.1, 12.1], "RPBE": [-1.27, 0.1, 11.3, 11.5, 11.6], "bonds_at_the_saddle": "Si–H 1.52 Å", "log10_prefactor": 12.4}, {"step": "SiH2CH3* → SiHCH3* + H*", "times": "5/2", "note": "Its lowest proposed path had no saddle. Any further barrier is the height of a pose on that path over the lowest one.", "rev-vdW-DF2": [-0.27, 0.28, 10.3, 10.9, 11.3], "r²SCAN+rVV10": [-0.36, 0.3, 10.1, 10.7, 11.2], "optB88-vdW": [-0.23, 0.25, 10.7, 11.2, 11.6], "RPBE": [-0.21, 0.27, 10.5, 11.1, 11.5], "log10_prefactor": 13.4}, {"step": "SiHCH3* → SiCH3* + H*", "times": "5/2", "rev-vdW-DF2": [0.0, 0.45, 8.2, 8.9, 9.5], "r²SCAN+rVV10": [-0.06, 0.53, 7.3, 8.2, 8.9], "optB88-vdW": [0.1, 7.4, 8.3, 9.0], "RPBE": [-0.11, 0.38, 8.9, 9.5, 10.0], "bonds_at_the_saddle": "Si–H 1.73 Å", "log10_prefactor": 12.9}, {"step": "SiCH3* + F* → SiFCH3*", "times": "5/2", "rev-vdW-DF2": [-0.04, 0.45, 7.5, 8.3, 8.9], "r²SCAN+rVV10": [-0.06, 0.43, 7.8, 8.6, 9.1], "optB88-vdW": [-0.08, 0.45, 7.5, 8.3, 8.9], "RPBE": [0.14, 0.63, 5.6, 6.8, 7.6], "bonds_at_the_saddle": "Si–F 2.18 Å", "log10_prefactor": 12.3}, {"step": "SiFCH3* → SiF* + CH3*", "rev-vdW-DF2": [0.14, 0.9, 3.4, 5.0, 6.2], "r²SCAN+rVV10": [0.19, 0.94, 3.0, 4.7, 5.9], "optB88-vdW": [0.18, 0.97, 2.8, 4.5, 5.7], "RPBE": [-0.02, 0.92, 3.2, 4.9, 6.0], "bonds_at_the_saddle": "C–Si 2.19 Å", "log10_prefactor": 13.0}, {"step": "SiF* → Si* + F*", "rev-vdW-DF2": [-0.19, 0.6, 6.4, 7.5, 8.3], "r²SCAN+rVV10": [-0.22, 0.75, 4.8, 6.2, 7.2], "optB88-vdW": [-0.18, 0.55, 7.0, 8.0, 8.7], "RPBE": [-0.13, 0.81, 4.2, 5.7, 6.7], "bonds_at_the_saddle": "F–Si 1.75 Å", "log10_prefactor": 12.8}, {"step": "SiFCH3* + F* → SiF2CH3*", "times": "3/2", "rev-vdW-DF2": [0.55, 0.62, 5.8, 6.9, 7.7], "r²SCAN+rVV10": [0.61, 0.7, 4.9, 6.2, 7.1], "optB88-vdW": [0.59, 6.0, 7.1, 7.9], "RPBE": [0.61, 0.72, 4.6, 6.0, 6.9], "bonds_at_the_saddle": "Si–F 2.05 Å", "log10_prefactor": 12.3}, {"step": "SiF2CH3* → SiF2* + CH3*", "times": "3/2", "rev-vdW-DF2": [-0.55, 0.66, 6.1, 7.3, 8.1], "r²SCAN+rVV10": [-0.62, 0.62, 6.6, 7.7, 8.5], "optB88-vdW": [-0.51, 0.71, 5.5, 6.8, 7.7], "RPBE": [-0.61, 0.67, 6.0, 7.2, 8.1], "bonds_at_the_saddle": "C–Si 2.17 Å", "log10_prefactor": 13.1}, {"step": "CH3* → CH2* + H*", "times": "5/2", "rev-vdW-DF2": [0.6, 1.09, 1.6, 3.5, 4.8], "r²SCAN+rVV10": [0.44, 1.09, 1.6, 3.4, 4.7], "optB88-vdW": [0.77, 1.16, 0.9, 2.9, 4.2], "RPBE": [0.86, 1.27, -0.3, 1.9, 3.5], "bonds_at_the_saddle": "C–H 1.63 Å", "log10_prefactor": 13.0}, {"step": "CH2* → CH* + H*", "times": "5/4", "rev-vdW-DF2": [0.76, 1.2, 1.6, 3.6, 5.0], "r²SCAN+rVV10": [0.79, 1.27, 0.8, 3.0, 4.5], "optB88-vdW": [0.79, 1.28, 0.7, 2.9, 4.5], "RPBE": [0.85, 1.28, 0.8, 2.9, 4.5], "bonds_at_the_saddle": "C–H 1.63 Å", "log10_prefactor": 14.2}, {"step": "CH2* + CH* → CH2CH*", "times": "5/4", "rev-vdW-DF2": [-0.85, 0.66, 5.9, 7.1, 8.0], "r²SCAN+rVV10": [-0.84, 0.77, 4.8, 6.2, 7.2], "optB88-vdW": [-0.9, 0.6, 6.5, 7.6, 8.4], "RPBE": [-1.01, 0.62, 6.3, 7.5, 8.3], "bonds_at_the_saddle": "C–C 1.99 Å", "log10_prefactor": 13.0}, {"step": "CH2CH* + H* → C2H4*", "times": "5/4", "rev-vdW-DF2": [-0.15, 0.56, 7.1, 8.2, 8.9], "r²SCAN+rVV10": [0.01, 0.8, 4.6, 6.1, 7.1], "optB88-vdW": [-0.28, 0.49, 7.9, 8.8, 9.4], "RPBE": [-0.21, 0.56, 7.1, 8.2, 8.9], "bonds_at_the_saddle": "C–H 1.67 Å", "log10_prefactor": 13.1}, {"step": "C2H4* → C2H4(g)", "times": "5/4", "rev-vdW-DF2": [1.16, 1.16, 5.3, 7.4, 8.8], "r²SCAN+rVV10": [1.43, 1.43, 2.4, 5.0, 6.7], "optB88-vdW": [1.08, 1.08, 6.2, 8.1, 9.4], "RPBE": [0.47, 0.47, 12.7, 13.1, 13.1], "log10_prefactor": 17.6}, {"step": "3 Ir(s) + Si* → Ir3Si(s)", "times": "1/3", "reaction_energy_eV": {"rev-vdW-DF2": -0.91, "r²SCAN+rVV10": -1.09, "optB88-vdW": -0.86, "RPBE": -0.95}}, {"step": "1/2 Ir3Si(s) + Si* → 3/2 IrSi(s)", "times": "2/3", "reaction_energy_eV": {"rev-vdW-DF2": -0.74, "r²SCAN+rVV10": -0.88, "optB88-vdW": -0.78, "RPBE": -0.75}}, {"step": "2 H* → H2*", "times": "5", "rev-vdW-DF2": [0.66, 1.09, 2.3, 4.3, 5.7], "r²SCAN+rVV10": [0.99, 1.39, -0.9, 1.6, 3.5], "optB88-vdW": [0.51, 0.93, 3.9, 5.7, 6.9], "RPBE": [0.48, 1.01, 3.1, 5.0, 6.3], "bonds_at_the_saddle": "H–H 0.79 Å", "log10_prefactor": 13.9}, {"step": "H2* → H2(g)", "times": "5", "rev-vdW-DF2": [0.06, 0.06, 11.8, 11.7, 11.6], "r²SCAN+rVV10": [0.07, 0.07, 11.6, 11.6, 11.5], "optB88-vdW": [0.07, 0.07, 11.7, 11.6, 11.6], "RPBE": [-0.02, 0.0, 12.6, 12.4, 12.2], "log10_prefactor": 12.2}]}]}, "competing_reactions": {"fastest_steps_of_each_reactant_and_ligand": {"IrF6*": [{"step": "IrF6* → IrF5* + F*", "values": "as above"}, {"step": "IrF6* + Si* → IrF5* + SiF*", "note": "Its top isn't a converged saddle, but is held where a learned potential's was. In DFT further bonds parted beyond its top.", "rev-vdW-DF2": [-2.47, 0.33, 9.2, 9.8, 10.2], "r²SCAN+rVV10": [-2.68, 0.45, 7.9, 8.7, 9.3], "optB88-vdW": [-2.41, 0.33, 9.2, 9.8, 10.2], "RPBE": [-2.14, 0.33, 9.1, 9.7, 10.2], "log10_prefactor": 12.7}, {"step": "IrF6* → IrF6(g)", "rev-vdW-DF2": [4.36, 4.36, -29.9, -22.0, -16.4], "r²SCAN+rVV10": [4.87, 4.87, -35.3, -26.4, -20.2], "optB88-vdW": [4.59, 4.59, -32.4, -24.0, -18.2], "RPBE": [3.42, 3.42, -19.9, -13.7, -9.4], "log10_prefactor": 16.4}], "SiH3CH3*": [{"step": "SiH3CH3* → SiH3CH3(g)", "rev-vdW-DF2": [0.39, 0.39, 11.5, 12.1, 12.4], "r²SCAN+rVV10": [0.49, 0.49, 10.4, 11.2, 11.7], "optB88-vdW": [0.41, 0.41, 11.3, 11.9, 12.3], "RPBE": [-0.14, 0.0, 13.0, 13.1, 13.1], "log10_prefactor": 15.5}, {"step": "SiH3CH3* → SiH2CH3* + H*", "values": "as above"}, {"step": "SiH3CH3* → SiH3* + CH3*", "note": "In DFT further bonds parted beyond its top.", "rev-vdW-DF2": [-1.53, 1.51, -3.6, -0.8, 1.1], "r²SCAN+rVV10": [-1.81, 1.5, -3.5, -0.7, 1.2], "optB88-vdW": [-1.36, 1.61, -4.6, -1.7, 0.4], "RPBE": [-1.3, 1.75, -6.1, -2.9, -0.7], "bonds_at_the_saddle": "C–Si 2.38 Å", "log10_prefactor": 12.5}]}, "the_precursor_alone": {"about": "One dose and purge of the precursor on the clean face at 400 °C, in rev-vdW-DF2's simulation.", "gases_given_off_less_taken_up_per_nm2": {"SiF4(g)": 7.5, "IrF6(g)": -7.5, "IrF4(g)": 0.46, "IrF5(g)": 0.03}, "left_on_each_nm2": {"F*": 13}, "doubt": "For its gases to leave at 400 °C, the model's crowding has to weaken their binding: IrF4's by at least 2.0 eV. On a real face they may stay, or react in another way.", "one_of_its_routes": "IrF6(g) → Ir(s) + 6 F*", "steps": [{"step": "IrF6(g) → IrF6*", "values": "as above"}, {"step": "IrF6* → IrF5* + F*", "values": "as above"}, {"step": "IrF5* → IrF4* + F*", "values": "as above"}, {"step": "IrF4* → IrF3* + F*", "values": "as above"}, {"step": "IrF3* → IrF2* + F*", "values": "as above"}, {"step": "IrF2* → IrF* + F*", "values": "as above"}, {"step": "IrF* → Ir* + F*", "values": "as above"}, {"step": "Ir* → Ir(s)", "values": "as above"}]}, "by_thermodynamics": {"about": "Each reactant's most favourable overall reaction by itself or with the film, whatever its rate, among the calculated solids and this network's gases, by rev-vdW-DF2's free energy at 300 °C.", "IrF6": {"reaction": "11/4 IrSi(s) + IrF6(g) → 5/4 Ir3Si(s) + 3/2 SiF4(g)", "electronic energy, and free energy at 200, 300 and 400 °C with each gas at 1 bar, in eV": {"rev-vdW-DF2": [-11.57, -11.83, -11.89, -11.94], "r²SCAN+rVV10": [-11.94, -12.2, -12.26, -12.31], "optB88-vdW": [-11.6, -11.85, -11.91, -11.96], "RPBE": [-11.08, -11.34, -11.39, -11.45]}, "agreement": "The functionals agree on the sign at 300 °C, where they differ by up to 0.87 eV, or 7% of its mean size."}, "SiH3CH3": {"reaction": "SiH3CH3(g) → SiC(s) + 3 H2(g)", "electronic energy, and free energy at 200, 300 and 400 °C with each gas at 1 bar, in eV": {"rev-vdW-DF2": [-0.01, -1.2, -1.38, -1.57], "r²SCAN+rVV10": [0.08, -1.11, -1.29, -1.48], "optB88-vdW": [0.03, -1.17, -1.35, -1.53], "RPBE": [0.6, -0.59, -0.77, -0.96]}, "agreement": "The functionals agree on the sign at 300 °C, where they differ by up to 0.61 eV, or 51% of its mean size."}}, "decomposition_in_the_gas": {"method": "Single points in Gaussian bases in our DFT code, on PBE0-D3(BJ) structures, for the single steps that a search with the learned potential OrbMol-v2 found likeliest. Saddles have transition-state theory's rates, and bonds that break without one a ceiling, from rejoining at every collision. The rates are for 10 Pa of the vapour in 100 Pa of N2, and are forward ones alone, so less is lost where the products rejoin. Surfaces, chains and routes of several steps aren't counted, and can be far faster. Against 5 measured rates of silanes' and aluminium alkyls' eliminations at high pressure, the rates were off by a mean factor of 18.1 in ωB97M-V, 19.8 in PBE0-D3(BJ) and 86.0 in r²SCAN-D4. As free-energy barriers, in ωB97M-V, 8 differences between them of over 0.2 eV (0.68 on average) were 29% off, and 100% had the right sign. So ωB97M-V missed our pass mark (tenfold, with differences under 50% off and 85% right in sign). No transition metal's rate was checked, nor the slowing at low pressure. These rates aren't in the simulation.", "IrF6": {"fastest_at_400_°C": "IrF6 → IrF5 + F", "log10 of a ceiling on the calculated channels' forward rate per second at 200, 300 and 400 °C": {"ωB97M-V": [-12.5, -7.4, -4.0], "PBE0-D3(BJ)": [-14.9, -9.2, -5.4], "r²SCAN-D4": [-21.1, -14.2, -9.4], "ωB97M(2)": [-13.8, -8.3, -4.7], "CCSD(T)": [-13.4, -8.0, -4.5]}}, "SiH3CH3": {"fastest_at_400_°C": "SiH3CH3 → SiHCH3 + H2", "doubts": ["This molecule is one of the check's. At 915 °C and high pressure, ωB97M-V's rate for single molecules is 1.8 times too slow."], "log10 of the calculated channels' forward rate per second at 200, 300 and 400 °C": {"ωB97M-V": [-14.1, -9.2, -5.7], "PBE0-D3(BJ)": [-12.9, -8.2, -4.9], "r²SCAN-D4": [-12.6, -7.9, -4.7], "ωB97M(2)": [-15.1, -10.0, -6.4], "CCSD(T)": [-14.6, -9.5, -6.0]}}}}, "simulated_growth": {"about": "Simulated every 25 °C. Growth is the metal's atoms a nm² in the last cycle, and counts from 0.15. It's unlimited, as in chemical vapour deposition, if it's over 30 or if a dose of the precursor by itself still deposits over a quarter as much after 200 to 1,900 s of it, on the shared steps, which lack any traps or routes that this cycle's add. That deposit may then still be changing, by tenfold or more. What one reactant deposits otherwise is named at about that share, and etching is a net loss of the metal. Such rates assume an endless supply of gas. Self-limited growth needn't be saturated, since the cycle may clear the residues that stop a reactant by itself. A window is where growth is self-limited, the metal's share of the deposit is within 9 at.% of the film's, the precursor doesn't go on depositing with its residues, and no foreign solid is named. One is named only if it's favoured at the end of every dose (in unlimited growth, of the precursor's), among the elements and the incomplete set of compounds, nearly all binary, that were calculated. The face also has to hold over one atom a nm² of each of its foreign elements, even if only in whole ligands, so a solid may be favoured within a window too. Of several, the one that gains most for each of its atoms is named, though another may be more stable. Where the cycles swing, and no solid passes that test in all of them, one that passes it in over half of them is named. All four functionals put every checked deposition from a halide, a carbonyl or RuO4 too far uphill, by about half of its enthalpy's mean size, so a lack of growth, or etching, may be false even where they agree.", "doubt": "At 250 °C in optB88-vdW; 325 to 375 °C in RPBE the deposit's ratio of Si to Ir is over an eighth off 1, so some or all of it is another silicide or the metal, though it counts as IrSi. IrF4 leaves as fast as its vapour pressure in the model allows at 50 °C in r²SCAN+rVV10; 50 °C in optB88-vdW. That rate is an upper bound, and the pressure can be several powers of ten off, so any etching, onset or end of growth there is unsure. In rev-vdW-DF2 at 225 to 400 °C a dose converts or removes nearly all of the main solid in the one layer within reach, so with a deeper reach it might go on. Near or below the simulated amounts of F*, DFT's layers rebuild the face or react, so their saturation is unsure, and a real face may go on reacting. Whether rev-vdW-DF2 has a window rests on which adsorbates are assumed to crowd each other.", "rev-vdW-DF2": {"outcomes": {"50 °C": "no growth of IrSi", "75 to 200 °C": "self-limited growth, off the film's composition", "225 °C": "self-limited growth, off the film's composition; a dose converts or removes nearly all of the main solid within reach, so the amounts may depend on that assumed depth", "250 °C": "self-limited growth; a dose converts or removes nearly all of the main solid within reach, so the amounts may depend on that assumed depth", "275 to 650 °C": "self-limited growth, off the film's composition; a dose converts or removes nearly all of the main solid within reach, so the amounts may depend on that assumed depth"}, "°C": [100, 150, 200, 250, 300, 350, 400], "Ir in a cycle": [2.0, 3.0, 3.0, 4.2, 13, 17, 17], "Si in a cycle": [0, 0, 0.13, 3.8, 22, 28, 28], "Ir from the precursor alone": [0, 0, 0, 0, 0, 0, 0], "at_50_°C_where_the_cycles_give_no_growth": {"left_on_each_nm2": {"H*": 15, "F*": 2.9, "SiF3*": 2.5, "CH3*": 2.2}, "most_limiting_step": "IrF* → Ir* + F*, in the dose and purge of IrF6. Its barrier on the bare face is 0.52 eV. Made ten times faster both ways, it raises the growth a few cycles later from 0.098 to 0.65, the most of 22 tried that pile up no residue. Over the last 20 of 200 more cycles the mean growth is 0.65 with that haste, and 0.098 without. It makes a bare adatom, which real growth may not need."}}, "r²SCAN+rVV10": {"outcomes": {"50 to 250 °C": "self-limited growth, off the film's composition", "275 °C": "self-limited growth, off the film's composition; a dose converts or removes nearly all of the main solid within reach, so the amounts may depend on that assumed depth", "300 °C": "self-limited growth; a dose converts or removes nearly all of the main solid within reach, so the amounts may depend on that assumed depth", "325 to 650 °C": "self-limited growth, off the film's composition; a dose converts or removes nearly all of the main solid within reach, so the amounts may depend on that assumed depth"}, "°C": [100, 150, 200, 250, 300, 350, 400], "Ir in a cycle": [2.6, 2.8, 2.8, 2.5, 3.1, 9.8, 16], "Si in a cycle": [0, 0, 0, 0.12, 3.5, 16, 26], "Ir from the precursor alone": [0, 0, 0, 0, 0, 0, 0], "where_the_layer_swings_from_cycle_to_cycle_so_that_the_last_ones'_mean_is_given": "50 °C"}, "optB88-vdW": {"outcomes": {"50 to 200 °C": "self-limited growth, off the film's composition", "225 °C": "self-limited growth, off the film's composition; a dose converts or removes nearly all of the main solid within reach, so the amounts may depend on that assumed depth", "250 °C": "self-limited growth; a dose converts or removes nearly all of the main solid within reach, so the amounts may depend on that assumed depth", "275 to 650 °C": "self-limited growth, off the film's composition; a dose converts or removes nearly all of the main solid within reach, so the amounts may depend on that assumed depth"}, "°C": [100, 150, 200, 250, 300, 350, 400], "Ir in a cycle": [2.2, 3.0, 2.9, 4.5, 12, 16, 16], "Si in a cycle": [0, 0.0055, 0.25, 3.9, 19, 28, 27], "Ir from the precursor alone": [0, 0, 0, 0, 0, 0, 0]}, "RPBE": {"outcomes": {"50 °C": "no growth of IrSi", "75 to 150 °C": "self-limited growth, off the film's composition", "175 to 225 °C": "self-limited growth, off the film's composition; a dose converts or removes nearly all of the main solid within reach, so the amounts may depend on that assumed depth", "250 to 375 °C": "self-limited growth; a dose converts or removes nearly all of the main solid within reach, so the amounts may depend on that assumed depth", "400 to 650 °C": "self-limited growth, off the film's composition; a dose converts or removes nearly all of the main solid within reach, so the amounts may depend on that assumed depth"}, "°C": [100, 150, 200, 250, 300, 350, 400], "Ir in a cycle": [1.1, 1.9, 2.5, 4.3, 6.4, 10, 12], "Si in a cycle": [0, 0.085, 0.67, 4.3, 6.8, 13, 18], "Ir from the precursor alone": [0, 0, 0, 0, 0, 0, 0], "where_the_layer_swings_from_cycle_to_cycle_so_that_the_last_ones'_mean_is_given": "200 °C", "at_50_°C_where_the_cycles_give_no_growth": {"left_on_each_nm2": {"F*": 12, "H*": 10, "SiF2CH3*": 0.11}, "most_limiting_step": "IrF2* + H* → IrF* + HF*, in the dose and purge of IrF6. Its barrier on the bare face is 0.19 eV. Made ten times faster both ways, it raises the growth a few cycles later from 0.0011 to 0.14, the most of 15 tried that pile up no residue. Over the last 20 of 200 more cycles the mean growth is 0.14 with that haste, and 0.0011 without."}}, "rev-vdW-DF2, if every adsorbate crowds every other": {"50 to 450 °C": "no growth of IrSi", "475 to 625 °C": "self-limited growth, off the film's composition; a dose converts or removes nearly all of the main solid within reach, so the amounts may depend on that assumed depth", "650 °C": "no growth of IrSi"}, "rev-vdW-DF2, if a metal atom can join or leave the film with one halogen, as at a kink": {"50 to 200 °C": "self-limited growth, off the film's composition", "225 °C": "self-limited growth, off the film's composition; a dose converts or removes nearly all of the main solid within reach, so the amounts may depend on that assumed depth", "250 °C": "self-limited growth; a dose converts or removes nearly all of the main solid within reach, so the amounts may depend on that assumed depth", "275 to 650 °C": "self-limited growth, off the film's composition; a dose converts or removes nearly all of the main solid within reach, so the amounts may depend on that assumed depth"}}, "one_simulated_cycle": {"about": "Cycle 12 of rev-vdW-DF2's simulation at 250 °C, on each nm². Only the largest amounts are given.", "doses": [{"dose": "IrF6", "gases_given_off_less_taken_up": {"IrF6(g)": -17, "IrF4(g)": 12, "SiF4(g)": 9.3, "HF(g)": 3.0, "CH3(g)": 1.7, "SiF3CH3(g)": 1.4, "C2H4(g)": 1.3}, "left_after_its_purge": {"F*": 13}, "change_in_solids": {"Ir(s)": 12, "IrSi(s)": -6.8, "Ir3Si(s)": -0.3, "Ir2Si(s)": -0.059}}, {"dose": "SiH3CH3", "gases_given_off_less_taken_up": {"H2(g)": 27, "SiH3CH3(g)": -17, "C2H4(g)": 4.2, "CH4(g)": 2.2, "SiHF3(g)": 1.7, "SiF2(g)": 0.29, "SiF3CH3(g)": 0.11}, "left_after_its_purge": {"CH3*": 4.1, "SiF2*": 1.8, "SiFCH3*": 1.3, "F*": 0.95, "H*": 0.7, "SiF3*": 0.29}, "change_in_solids": {"Ir(s)": -12, "IrSi(s)": 10, "Ir3Si(s)": 0.46, "Ir2Si(s)": 0.09}}]}, "simulated_window_up_to_400_°C": {"rev-vdW-DF2": "250 °C", "r²SCAN+rVV10": "300 °C", "optB88-vdW": "250 °C", "RPBE": "250 to 375 °C", "agreement": "All have one, but no temperature is in all of them.", "rev-vdW-DF2, if every adsorbate crowds every other": "none", "rev-vdW-DF2, if the steps whose tops weren't found have no barrier": "250 °C", "rev-vdW-DF2, if a metal atom can join or leave the film with one halogen, as at a kink": "250 °C", "solids_within_a_cycle": "At 250 °C rev-vdW-DF2 favours solid C after SiH3CH3, by 1.22 eV an atom. The model keeps such atoms on top, for another dose to remove, so a real film may be less pure, or that solid.", "self-limited growth, without the window's other conditions": {"rev-vdW-DF2": "75 to 400 °C", "r²SCAN+rVV10": "50 to 400 °C", "optB88-vdW": "50 to 400 °C", "RPBE": "75 to 400 °C"}}}